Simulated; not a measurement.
{"title": "HF breaking the Si–Si dimer bond of (*Si)₂(*SiH)Si(NH₂), with H₂O as the proton's relay, on Si(100)-(2×1), with one NH₂ and one H on each dimer, and every NH₂ on the same side of the row", "sort": "cleavage of a dimer bond", "process": "chemical etching, by neutral molecules or atoms in a vacuum, with no ions, light or solvent", "equation": "(*Si)₂(*SiH)Si(NH₂) + HF(g) + H₂O(g) → (*Si)₂SiF(NH₂) + *SiH₂ + H₂O(g)", "notation": "A star marks an atom that is bound to the rest of the solid, a dot a dangling bond, and (g) one molecule or atom in the gas.", "surface": "Si(100)-(2×1), with one NH₂ and one H on each dimer, and every NH₂ on the same side of the row.", "molecules": ["HF, hydrogen fluoride", "H₂O, water"], "series": [{"series": "A molecule breaks one of a surface atom's bonds (the proton's relay: H₂O; the surface: Si(100)-(2×1), with one NH₂ and one H on each dimer, and every NH₂ on the same side of the row; the site: 1; the bond: to *SiH (a dimer bond); the atom's end groups: (NH₂); the atom's bonds to the solid: 3)", "what_changes": "the etchant", "here": "HF"}, {"series": "A molecule breaks one of a surface atom's bonds (the etchant: HF; the surface: Si(100)-(2×1), with one NH₂ and one H on each dimer, and every NH₂ on the same side of the row; the site: 1; the bond: to *SiH (a dimer bond); the atom's end groups: (NH₂); the atom's bonds to the solid: 3)", "what_changes": "the proton's relay", "here": "H₂O"}, {"series": "A molecule breaks one of a surface atom's bonds (the etchant: HF; the proton's relay: H₂O; the surface: Si(100)-(2×1), with one NH₂ and one H on each dimer, and every NH₂ on the same side of the row; the site: 1; the atom's end groups: (NH₂); the atom's bonds to the solid: 3; the kind of bond: one to the solid)", "what_changes": "the bond", "here": "to *SiH (a dimer bond)"}, {"series": "A molecule breaks one of a surface atom's bonds (the etchant: HF; the proton's relay: H₂O; the atom's end groups: (NH₂); the atom's bonds to the solid: 3; the kind of bond: one to the solid)", "what_changes": "the surface and its site, and where an atom has unlike bonds the one that breaks", "here": "Si(100)-(2×1), with one NH₂ and one H on each dimer, and every NH₂ on the same side of the row; site 1; (*Si)₂(*SiH)Si(NH₂); bond to *SiH (a dimer bond)"}], "method": {"slab": "The slab was cut from the bulk crystal, with 7 atomic layers and an H-capped back. The lowest 2 layers and their H are held. The top's arrangement is the lowest in DFT of several that annealing with the learned potential PET-MAD-S proposed. For this record DFT relaxed all but the 32 held atoms of the slab's 88 (Si₅₆N₄H₂₈), in a periodic cell of 10.87 by 10.87 Å at 90° (1.18 nm²) that is 27.5 Å high. The cell's sides and the held atoms' places were set beforehand, with our DFT code, another plane-wave PAW code.", "dft": "Plane-wave PAW DFT in VASP 6.6.1, with a cutoff of 500 eV, a 2×2 mesh of k-points shifted from Γ by 0.5 and 0.5 of a step, Gaussian smearing of 0.01 eV and a dipole correction. Each gas is one molecule in a box, at the same cutoff. The PAW datasets are VASP's F_GW_new, H_GW, N_GW_new, O_GW_new and Si, whose projectors are applied in real space on slabs. Structures were converged on r²SCAN+rVV10's own forces, to 0.03 eV/Å unless a doubt says otherwise, by our optimiser, in which a learned potential only chooses the next point. A few later relaxations took BFGS steps instead. Each energy is then a single point from a fresh start, with its total moment held at a whole number. Where a closed shell on a slab had orbitals that polarise easily, or a narrow gap, a start with opposed moments was tried too, and a triplet if that won, if the gap was narrow or, in r²SCAN+rVV10, if one atom had filled and empty levels close together. A molecule with a small gap was tried at other total moments. Other methods began from r²SCAN+rVV10's moments, and on a slab kept an open shell's total. The lowest state is given, and that search can miss a lower one. The values in HSE06-D3(BJ), rev-vdW-DF2 and RPBE are such single points on r²SCAN+rVV10's structures, and not those methods' own minima or saddles. RPBE has no dispersion term, so can put a state that dispersion binds, as it does a large adsorbed molecule, far too high. Short launches in RPBE start each run, seed its spins, and print the charges of r²SCAN+rVV10's orbitals, which they then hold still. Their energies and forces, of which VASP can warn, aren't used. HSE06's exact exchange is on VASP's coarser grid (PRECFOCK = Fast), which by an estimate puts about 1% of such cases off by 0.02 to 0.05 eV, or over 10% of a small value.", "search": "Paths were searched with the potential PET-MAD (PET-MAD-S 1.6, learned from r²SCAN without spin), with D3(BJ) added. From 1 choice of reacting atoms it relaxed 230 poses with the bonds half made, tried to climb from 27 of them to saddles, and drove the bonds from 42 other starts, and found 4 paths, repeats included. 3 of the lowest paths were then tried in DFT. Each saddle has a negative curvature in DFT, and was followed down on both sides. A lower path, or another reaction altogether, may exist. Any barrier between the gas and the path's start wasn't searched for in DFT. Beside those counts, a second search from 40 new starts, with another learned potential, offered DFT no further path. The lowest product was also sought by a second search, from new starts. Adsorbed forms were then sought again, by 350 relaxations on PET-MAD, this time also keeping those in which a proton passes to a base. Some began on the nearby NH₂ groups, which was only tried for hydrogen halides. DFT relaxed none of the new forms. DFT also relaxed an adsorbed form that an earlier search had met on this surface, for this step or another. That gave the adsorbed complex. ", "clusters": "A value “on a cluster” is the slab's in HSE06-D3(BJ), plus the named method's less HSE06-D3(BJ)'s on H18FNOSi9, which is cut from each structure around the reacting atoms, with H on its 12 cut bonds. A gas is its own cluster. Those runs are PySCF's, all-electron and scalar-relativistic (X2C), with density fitting and no counterpoise correction. The functionals are in x2c-TZVPPall with added diffuse functions, and the VV10 and rVV10 terms are evaluated on densities that were converged without them. Whatever the cluster leaves out, such as most of a molecule's binding by dispersion, stays the hybrid's. In six steps of deposition, ωB97M-V's values on a cluster lay a mean 0.07 eV (6%) from its values on the whole slab in our DFT code, mostly binding more, and 0.19 eV (25%) for one adsorption.", "zero_point_terms": "They are harmonic, from the vibrations of 15 atoms at and around the reacting bonds, with all the others held. DFT's are from central differences of 0.03 Å, which soften the turning of an X–H, so that a free H₂'s or HF's reads up to about 200i cm⁻¹. "}, "known_errors": ["Where 17 saddles from the same search were set against experiments, mostly for small molecules on silicon and metals, r²SCAN+rVV10's energy from the gas was off by 0.38 eV on average (70% of their mean size), and too low in 16. Against seven measured activation energies of eliminations from silanes, halodisilanes and germanes in the gas, r²SCAN+rVV10 with zero-point terms was off by 0.18 eV on average (8%), and missed our mark on the changes between like reactions (0.28 eV off, or about 100% of their mean size). On those molecules ωB97M-V (7%) and CCSD(T) (5%) met our marks. The highest step of one atom's removal didn't predict the measured activation energies of eight whole etches of Si and SiO₂, and missed our mark. Three of those, all by halogens or their atoms, had a stage for which no path to a stable product was found, and the other five were off by 0.8 eV on average (about 80%). These checks, and any counts of repeated searches, are from calculations in our DFT code, another code. The quickest 26 of 28 steps that were searched afresh in both codes had the same sort of outcome, though in one a search found only a part of the path. Their r²SCAN+rVV10 barriers and other energies differed by a mean 0.018 eV (under 2%), and by at most 0.05 eV but for two reaction energies (0.13 and 0.28 eV), whose searches probably found different products. The other 2 weren't compared.", "In a random 44 steps with a whole barrier, a harder search from another seed moved that by a mean 0.04 eV (3%), and lowered no highest saddle by over 0.05 eV, but in two it found only a barrier 0.3 or 0.5 eV (5 or 48%) higher. Of eight with a partial or stray path, it lowered one by 1.05 eV (75% of those barriers' mean). Of 11 with no barrier, it gave a saddle in one. ", "Energies are electronic ones, extrapolated to no smearing, with no zero-point, thermal or entropy terms and no spin–orbit coupling. They hold for this slab and coverage, and the slab's size wasn't varied for this case.", "A lower adsorbed form may still lie nearby. "], "doubts": ["Some of these results are doubtful; see the notes after them."], "reacting_bonds": {"mechanism_searched": "The reacting Si atom gains F, and the Si atom from which it parts gains H. The proton goes by way of H₂O, which takes it and gives up one of its own.", "site_and_mechanism": "by a relay", "bonds_to_form": ["Si49–F89", "O91–H90", "Si52–H92"], "bonds_to_break": ["F89–H90", "O91–H92", "Si49–Si52"]}, "outcome": "Three saddles were found on the path. The step's largest rise is from the path's end to the products apart. On the way other bonds change, and later change back (in intermediate 1, Si50–F89 and N73–H92 formed). A proton is held on the way by the surface's own N, so the surface helps this path as a base or a relay would. The relay gives its proton to the NH₂ on the reacting atom itself, which delivers it after the bond has parted, without the relay. The F first binds to a neighbouring Si, and moves over from there. ", "values": [{"quantity": "barrier, for a part of the step", "definition": "The energy of saddle 3 less that of the adsorbed complex. It's the path's largest rise from a minimum to a later saddle. The path itself starts 0.27 eV above the latter, and no barrier between those two was calculated.", "eV": {"r²SCAN+rVV10": 0.45, "HSE06-D3(BJ)": 0.52, "rev-vdW-DF2": 0.49, "RPBE": 0.52, "ωB97M-V on a cluster": null}, "agreement": "The slab's 3 methods with dispersion span 0.07 eV, or 16% of r²SCAN+rVV10's value.", "zero_point_term_to_add_eV": {"r²SCAN+rVV10": -0.13}}, {"quantity": "saddle's energy from the gas, for a part of the step", "definition": "The energy of saddle 3 less that of the reactants apart. It's negative where the saddle lies below the gas's level.", "eV": {"r²SCAN+rVV10": -0.99, "HSE06-D3(BJ)": -0.81, "rev-vdW-DF2": -0.88, "RPBE": -0.08, "ωB97M-V on a cluster": null}, "agreement": "The slab's 3 methods with dispersion agree on the sign, and span 0.18 eV, or 18% of r²SCAN+rVV10's value. RPBE, without dispersion, has the same sign as r²SCAN+rVV10.", "zero_point_term_to_add_eV": {"r²SCAN+rVV10": 0.06}}, {"quantity": "reverse barrier, for a part of the step", "definition": "The energy of saddle 3 less that of the path's end. It's the largest such rise on the way back from the path's end.", "eV": {"r²SCAN+rVV10": 1.05, "HSE06-D3(BJ)": 1.01, "rev-vdW-DF2": 0.95, "RPBE": 0.86, "ωB97M-V on a cluster": null}, "agreement": "The slab's 3 methods with dispersion span 0.10 eV, or 10% of r²SCAN+rVV10's value.", "zero_point_term_to_add_eV": {"r²SCAN+rVV10": -0.06}}, {"quantity": "largest rise", "definition": "Each method's own largest rise from one state to a later one, between the reactants and the products, among the states that it calculated. In r²SCAN+rVV10 it's from the path's end to the products apart.", "eV": {"r²SCAN+rVV10": 0.5, "HSE06-D3(BJ)": 0.52, "rev-vdW-DF2": 0.49, "RPBE": 0.52, "ωB97M-V on a cluster": null}, "agreement": "The slab's 3 methods with dispersion span 0.03 eV, or 6% of r²SCAN+rVV10's value.", "zero_point_term_to_add_eV": {"r²SCAN+rVV10": -0.08}}, {"quantity": "adsorption energy", "definition": "The energy of the adsorbed complex less that of the reactants apart. It's negative where the gas binds, before it reacts. Only places near the reacting sites were searched.", "eV": {"r²SCAN+rVV10": -1.44, "HSE06-D3(BJ)": -1.33, "rev-vdW-DF2": -1.37, "RPBE": -0.6, "ωB97M-V on a cluster": -1.28}, "agreement": "The slab's 3 methods with dispersion agree on the sign, and span 0.11 eV, or 8% of r²SCAN+rVV10's value. RPBE, without dispersion, has the same sign as r²SCAN+rVV10.", "zero_point_term_to_add_eV": {"r²SCAN+rVV10": 0.19}}, {"quantity": "reaction energy", "definition": "The energy of the products apart less that of the reactants apart. It's negative where the step releases energy. The surface after was relaxed from this path's end, and may not be in its lowest form.", "eV": {"r²SCAN+rVV10": -1.54, "HSE06-D3(BJ)": -1.35, "rev-vdW-DF2": -1.38, "RPBE": -0.84, "ωB97M-V on a cluster": null}, "agreement": "The slab's 3 methods with dispersion agree on the sign, and span 0.19 eV, or 12% of r²SCAN+rVV10's value. RPBE, without dispersion, has the same sign as r²SCAN+rVV10.", "zero_point_term_to_add_eV": {"r²SCAN+rVV10": 0.04}}, {"quantity": "reaction energy to the lowest product found", "definition": "The same equation's energy, to the lowest product found, which DFT reached by another path. No path to that product is given. This case's series take this value. Its route or site: by a relay. In it Si49 is bonded to F89, N73, Si41 and Si48; Si52 is bonded to H92, H80, Si43 and Si44; F89 is bonded to Si49; H92 is bonded to Si52.", "eV": {"r²SCAN+rVV10": -1.57, "HSE06-D3(BJ)": -1.38, "rev-vdW-DF2": -1.4, "RPBE": -0.84}, "agreement": "The slab's 3 methods with dispersion agree on the sign, and span 0.19 eV, or 12% of r²SCAN+rVV10's value. RPBE, without dispersion, has the same sign as r²SCAN+rVV10."}, {"quantity": "reaction energy before anything leaves", "definition": "The energy of the path's end less that of the reactants apart.", "eV": {"r²SCAN+rVV10": -2.04, "HSE06-D3(BJ)": -1.81, "rev-vdW-DF2": -1.83, "RPBE": -0.94, "ωB97M-V on a cluster": null}, "agreement": "The slab's 3 methods with dispersion agree on the sign, and span 0.23 eV, or 11% of r²SCAN+rVV10's value. RPBE, without dispersion, has the same sign as r²SCAN+rVV10.", "zero_point_term_to_add_eV": {"r²SCAN+rVV10": 0.12}}, {"quantity": "desorption energy of what leaves", "definition": "The energy of the products apart less that of the path's end. It includes the surface's relaxation afterwards, and no barrier to it was searched for.", "eV": {"r²SCAN+rVV10": 0.5, "HSE06-D3(BJ)": 0.46, "rev-vdW-DF2": 0.45, "RPBE": 0.1, "ωB97M-V on a cluster": null}, "agreement": "The slab's 3 methods with dispersion agree on the sign, and span 0.05 eV, or 10% of r²SCAN+rVV10's value. RPBE, without dispersion, has the same sign as r²SCAN+rVV10.", "zero_point_term_to_add_eV": {"r²SCAN+rVV10": -0.08}}], "notes": ["Where two minima follow each other on the path, the saddle between them wasn't located. They can differ in conformation or in bonding.", "No saddle was located between intermediate 2 and intermediate 3. But a chain of 37 DFT points joins them, in steps of at most 0.45 Å for an atom and 0.15 Å for a bond, and in r²SCAN+rVV10 its top lies at -1.08 eV, against -0.99 eV for saddle 3.", "No rate is given, since the barrier or the vibrations that were calculated don't support one.", "ωB97M-V on a cluster gave no energy for saddle 1, saddle 2, saddle 3, the path's end, the surface after the step and the leaving gas. That calculation wasn't run."], "states": {"about": "All of these are r²SCAN+rVV10's, unless a key names another method. An atom's number is its place in the cell, and a bonded neighbour is any atom within about 1.3 times the sum of the covalent radii, which at a saddle can be a mere contact. Energies count from the surface before the step, with any arriving gas far away. An imaginary wavenumber is from DFT's curvature along a direction that the optimiser's model gave, so its size is roughly a lower limit. Stiff vibrations are the harmonic ones above 1300 cm⁻¹, of the atoms around the reacting bonds alone. A slab's gap and edges are those of the whole thin slab at its k-points, surface states and underside included, so they aren't the material's own. Those points omit Γ, so they can overstate even the slab's gap, and serve only to compare states. Where a molecule has no bound empty level, its LUMO is a state of its box. The dipole is the whole cell's, and is positive where its positive end is on top. Bader's charges are left out where their basins were doubtful, and on a slab with covalent bonds between like atoms, where their signs can mislead. Hirshfeld's are on another scale, and are usually several times smaller. ", "in_order": [{"state": "the surface before the step", "is": "a minimum", "lengths_Å": {"Si49–Si52": 2.42}, "stiff_vibrations_per_cm": [1567, 2124, 3480, 3566], "bonded_neighbours_Å": {"Si49": "N73 1.74, Si41 2.36, Si48 2.37, Si52 2.42", "Si52": "H80 1.50, Si43 2.35, Si44 2.36, Si49 2.42"}, "hirshfeld_charges_e": {"Si49": 0.15, "Si52": 0.06}, "gap_eV": {"r²SCAN+rVV10": 1.52, "HSE06-D3(BJ)": 1.96}, "band_edges_from_the_vacuum_eV": {"r²SCAN+rVV10": {"highest_filled": -4.54, "lowest_empty": -3.02}, "HSE06-D3(BJ)": {"highest_filled": -4.84, "lowest_empty": -2.87}}, "dipole_e_Å": 0.43}, {"state": "the first arriving gas", "is": "a molecule of HF", "lengths_Å": {"F89–H90": 0.92}, "stiff_vibrations_per_cm": [4055], "bonded_neighbours_Å": {"F89": "H90 0.92", "H90": "F89 0.92"}, "hirshfeld_charges_e": {"F89": -0.22, "H90": 0.22}, "homo_lumo_gap_eV": {"r²SCAN+rVV10": 9.72, "HSE06-D3(BJ)": 10.73}}, {"state": "the second arriving gas", "is": "a molecule of H₂O", "lengths_Å": {"O91–H92": 0.96}, "stiff_vibrations_per_cm": [1629, 3778, 3882], "bonded_neighbours_Å": {"O91": "H92 0.96, H93 0.96", "H92": "O91 0.96"}, "hirshfeld_charges_e": {"O91": -0.31, "H92": 0.15}, "homo_lumo_gap_eV": {"r²SCAN+rVV10": 7.19, "HSE06-D3(BJ)": 7.95}}, {"state": "the adsorbed complex", "is": "a minimum off the path, the lowest that was found with the gas whole, which may lie at another site", "energy_eV": -1.44, "lengths_Å": {"O91–H90": 3.2, "F89–H90": 1.02, "O91–H92": 0.96, "H90–N73": 1.49, "H93–N76": 1.83}, "stiff_vibrations_per_cm": [1560, 1642, 2144, 2250, 3222, 3333, 3476, 3804], "bonded_neighbours_Å": {"N73": "H74 1.02, H75 1.03, Si49 1.78", "N76": "H78 1.01, H77 1.02, Si50 1.76", "F89": "H90 1.02", "H90": "F89 1.02", "O91": "H92 0.96, H93 0.99", "H92": "O91 0.96", "H93": "O91 0.99"}, "hirshfeld_charges_e": {"N73": -0.23, "N76": -0.27, "F89": -0.25, "H90": 0.09, "O91": -0.27, "H92": 0.13, "H93": 0.1}, "gap_eV": {"r²SCAN+rVV10": 1.55, "HSE06-D3(BJ)": 2.0}, "dipole_e_Å": 0.29}, {"state": "the path's start", "is": "a minimum", "energy_eV": -1.17, "lengths_Å": {"Si49–F89": 5.12, "O91–H90": 1.62, "Si52–H92": 3.34, "F89–H90": 0.96, "O91–H92": 1.01, "Si49–Si52": 2.41}}, {"state": "intermediate 1", "is": "a minimum", "energy_eV": -1.25, "lengths_Å": {"Si49–F89": 3.05, "O91–H90": 0.98, "Si52–H92": 3.51, "F89–H90": 1.68, "O91–H92": 1.77, "Si49–Si52": 2.4}, "other_bonds_since_the_reactants": "Si50–F89 and N73–H92 formed"}, {"state": "saddle 1", "is": "a saddle", "energy_eV": -1.07, "lengths_Å": {"Si49–F89": 2.54, "O91–H90": 1.01, "Si52–H92": 3.6, "F89–H90": 1.51, "O91–H92": 1.72, "Si49–Si52": 2.38}, "angles_deg": {"H90–F89–Si49": 110, "Si52–Si49–F89": 71, "F89–H90–O91": 158, "H92–O91–H90": 80, "O91–H92–Si52": 102, "Si49–Si52–H92": 44}, "bonded_neighbours_Å": {"Si49": "N73 1.89, Si41 2.35, Si48 2.37, Si52 2.38", "Si52": "H80 1.50, Si43 2.35, Si44 2.36, Si49 2.38", "F89": "none", "H90": "O91 1.01", "O91": "H93 0.96, H90 1.01", "H92": "N73 1.05"}, "hirshfeld_charges_e": {"Si49": 0.16, "Si52": 0.06, "F89": -0.26, "H90": 0.09, "O91": -0.29, "H92": 0.11}, "gap_eV": {"r²SCAN+rVV10": 1.56, "HSE06-D3(BJ)": 2.0}, "dipole_e_Å": 0.52, "other_bonds_since_the_reactants": "N73–H92 formed"}, {"state": "intermediate 2", "is": "a minimum", "energy_eV": -1.32, "lengths_Å": {"Si49–F89": 1.77, "O91–H90": 0.97, "Si52–H92": 4.34, "F89–H90": 1.77, "O91–H92": 1.94, "Si49–Si52": 2.43}, "other_bonds_since_the_reactants": "N73–H92 formed"}, {"state": "intermediate 3", "is": "a minimum", "energy_eV": -1.4, "lengths_Å": {"Si49–F89": 1.75, "O91–H90": 0.98, "Si52–H92": 2.75, "F89–H90": 1.78, "O91–H92": 3.51, "Si49–Si52": 2.57}, "other_bonds_since_the_reactants": "N73–H92 formed"}, {"state": "saddle 2", "is": "a saddle", "energy_eV": -1.05, "lengths_Å": {"Si49–F89": 1.65, "O91–H90": 0.97, "Si52–H92": 2.47, "F89–H90": 2.03, "O91–H92": 3.56, "Si49–Si52": 3.49}, "angles_deg": {"H90–F89–Si49": 116, "Si52–Si49–F89": 159, "F89–H90–O91": 130, "H92–O91–H90": 98, "O91–H92–Si52": 143, "Si49–Si52–H92": 43}, "bonded_neighbours_Å": {"Si49": "F89 1.65, N73 1.88, Si48 2.32, Si41 2.35", "Si52": "H80 1.52, Si44 2.34, Si43 2.35", "F89": "Si49 1.65", "H90": "O91 0.97", "O91": "H93 0.96, H90 0.97", "H92": "N73 1.04"}, "hirshfeld_charges_e": {"Si49": 0.27, "Si52": -0.08, "F89": -0.17, "H90": 0.14, "O91": -0.25, "H92": 0.09}, "gap_eV": {"r²SCAN+rVV10": 1.5, "HSE06-D3(BJ)": 1.92}, "dipole_e_Å": 0.83, "other_bonds_since_the_reactants": "N73–H92 formed"}, {"state": "intermediate 4", "is": "a minimum", "energy_eV": -1.07, "lengths_Å": {"Si49–F89": 1.64, "O91–H90": 0.97, "Si52–H92": 2.26, "F89–H90": 2.03, "O91–H92": 3.66, "Si49–Si52": 3.8}, "other_bonds_since_the_reactants": "N73–H92 formed"}, {"state": "saddle 3", "is": "a saddle", "energy_eV": -0.99, "lengths_Å": {"Si49–F89": 1.64, "O91–H90": 0.97, "Si52–H92": 1.88, "F89–H90": 1.99, "O91–H92": 3.98, "Si49–Si52": 3.84}, "angles_deg": {"H90–F89–Si49": 113, "Si52–Si49–F89": 153, "F89–H90–O91": 138, "H92–O91–H90": 92, "O91–H92–Si52": 152, "Si49–Si52–H92": 33}, "imaginary_wavenumber_per_cm": 1022, "stiff_vibrations_per_cm": [1341, 1577, 1622, 2066, 3272, 3419, 3693, 3842], "bonded_neighbours_Å": {"Si49": "F89 1.64, N73 1.80, Si48 2.33, Si41 2.35", "Si52": "H80 1.51, H92 1.88, Si44 2.35, Si43 2.35", "F89": "Si49 1.64", "H90": "O91 0.97", "O91": "H93 0.96, H90 0.97", "H92": "N73 1.27, Si52 1.88"}, "hirshfeld_charges_e": {"Si49": 0.29, "Si52": -0.03, "F89": -0.16, "H90": 0.14, "O91": -0.25, "H92": 0.02}, "gap_eV": {"r²SCAN+rVV10": 1.57, "HSE06-D3(BJ)": 2.03}, "dipole_e_Å": 0.72, "other_bonds_since_the_reactants": "N73–H92 formed"}, {"state": "the path's end", "is": "a minimum", "energy_eV": -2.04, "lengths_Å": {"Si49–F89": 1.65, "O91–H90": 0.97, "Si52–H92": 1.48, "F89–H90": 1.91, "O91–H92": 5.98, "Si49–Si52": 4.23}, "stiff_vibrations_per_cm": [1552, 1626, 2138, 2217, 3494, 3601, 3682, 3764], "bonded_neighbours_Å": {"Si49": "F89 1.65, N73 1.69, Si48 2.34, Si41 2.34", "Si52": "H92 1.48, H80 1.50, Si44 2.35, Si43 2.35", "F89": "Si49 1.65", "H90": "O91 0.97", "O91": "H93 0.97, H90 0.97", "H92": "Si52 1.48"}, "hirshfeld_charges_e": {"Si49": 0.28, "Si52": 0.12, "F89": -0.17, "H90": 0.12, "O91": -0.27, "H92": -0.07}, "gap_eV": {"r²SCAN+rVV10": 1.56, "HSE06-D3(BJ)": 2.01}, "dipole_e_Å": 0.33}, {"state": "the surface after the step", "is": "a minimum", "lengths_Å": {"Si49–F89": 1.63, "Si52–H92": 1.48, "Si49–Si52": 4.25}, "stiff_vibrations_per_cm": [1553, 2133, 2211, 3502, 3603], "bonded_neighbours_Å": {"Si49": "F89 1.63, N73 1.70, Si41 2.34, Si48 2.34", "Si52": "H92 1.48, H80 1.50, Si43 2.35, Si44 2.35", "F89": "Si49 1.63", "H92": "Si52 1.48"}, "hirshfeld_charges_e": {"Si49": 0.28, "Si52": 0.12, "F89": -0.19, "H92": -0.08}, "gap_eV": {"r²SCAN+rVV10": 1.57, "HSE06-D3(BJ)": 2.02}, "band_edges_from_the_vacuum_eV": {"r²SCAN+rVV10": {"highest_filled": -4.4, "lowest_empty": -2.84}, "HSE06-D3(BJ)": {"highest_filled": -4.71, "lowest_empty": -2.7}}, "dipole_e_Å": 0.53}, {"state": "the leaving gas", "is": "a molecule of H₂O", "lengths_Å": {"O91–H90": 0.96}, "stiff_vibrations_per_cm": [1632, 3777, 3880], "bonded_neighbours_Å": {"H90": "O91 0.96", "O91": "H93 0.96, H90 0.96"}, "hirshfeld_charges_e": {"H90": 0.15, "O91": -0.31}, "homo_lumo_gap_eV": {"r²SCAN+rVV10": 7.2, "HSE06-D3(BJ)": 7.96}}]}, "structures": {"about": "Positions in Å of the reacting groups and the atoms that hold them, with the vacuum along +z. The minima and saddles are r²SCAN+rVV10's. The slab is periodic in its plane, so two bonded atoms may be printed a cell apart.", "the path's start": "Si41 4.18 6.73 13.76; Si43 4.00 1.42 13.69; Si44 6.74 4.14 13.73; Si48 1.44 4.00 13.70; Si49 3.25 4.90 14.92; Si52 4.94 3.19 14.90; N73 2.90 5.25 16.64; H80 5.25 2.79 16.30; F89 7.21 3.52 17.86; H90 6.49 4.15 17.83; O91 5.32 5.27 17.99; H92 4.43 5.21 17.51; H93 5.11 5.28 18.92", "saddle 1": "Si41 4.16 6.77 13.78; Si43 4.02 1.41 13.70; Si44 6.73 4.16 13.75; Si48 1.45 4.00 13.64; Si49 3.26 4.89 14.88; Si52 4.94 3.19 14.94; N73 2.44 5.09 16.57; H80 5.25 2.80 16.35; F89 5.20 5.67 16.32; H90 4.87 5.45 17.78; O91 4.30 5.35 18.60; H92 3.11 5.10 17.38; H93 4.68 4.62 19.11", "saddle 2": "Si41 4.18 6.75 13.76; Si43 4.09 1.45 13.75; Si44 6.72 4.09 13.76; Si48 1.38 3.97 13.61; Si49 2.60 5.45 14.91; Si52 5.12 3.05 15.12; N73 2.74 4.79 16.67; H80 5.96 2.20 16.06; F89 1.49 6.57 15.40; H90 2.01 7.68 17.03; O91 2.59 7.46 17.77; H92 3.62 4.23 16.68; H93 2.30 8.03 18.49", "saddle 3": "Si41 4.16 6.76 13.75; Si43 4.09 1.43 13.75; Si44 6.73 4.08 13.76; Si48 1.36 4.00 13.63; Si49 2.57 5.49 14.93; Si52 5.33 2.84 15.18; N73 3.10 4.63 16.43; H80 6.28 1.87 15.86; F89 1.53 6.58 15.57; H90 2.23 7.42 17.24; O91 2.93 7.26 17.89; H92 4.07 3.90 16.09; H93 2.72 7.82 18.64", "the path's end": "Si41 4.14 6.78 13.72; Si43 4.03 1.39 13.73; Si44 6.77 4.12 13.72; Si48 1.39 4.01 13.70; Si49 2.66 5.49 14.99; Si52 5.66 2.50 15.01; N73 3.45 4.77 16.30; H80 6.71 1.45 15.18; F89 1.52 6.53 15.55; H90 2.10 7.83 16.82; O91 2.67 8.45 17.30; H92 5.29 2.88 16.40; H93 2.39 9.32 16.98"}, "notes_on_the_results": {"doubts": ["F89–H90 and O91–H92 parted between the path's start and intermediate 1, where no saddle was located, so the saddles given are those of other parts of the step.", "On a stretch with no located saddle, a chain of DFT points rose 0.09 eV further than to any saddle that is given, so a higher saddle may lie there."]}, "run_times": ["search for the step's paths with the learned potential PET-MAD and D3(BJ) (93 atoms): 10,534 s on 16 vCPUs (AMD EPYC).", "starts for a second search with the learned potential PET-MAD and D3(BJ) (93 atoms): 324 s on 8 vCPUs (AMD EPYC).", "searches for saddles and their ends with a learned potential, and not DFT (93 atoms): 136 s on one shared H100.", "search for the lowest product with the learned potential PET-MAD and D3(BJ), 2 runs (90 to 93 atoms): 266 to 317 s each on 16 vCPUs (AMD EPYC, Intel Xeon).", "first guesses at the step's saddles with the learned potential PET-MAD and D3(BJ) (90 atoms): 190 s on 16 vCPUs (Intel Xeon).", "relaxations with a learned potential, and not DFT (90 atoms): 45 s on one shared H100.", "checks of the proposed structures with the learned potential PET-MAD and D3(BJ) (90 atoms): 19 s on 8 vCPUs (AMD EPYC).", "search for adsorbed complexes with the learned potential PET-MAD and D3(BJ), 6 runs (93 atoms): 296 to 567 s each on 16 vCPUs (AMD EPYC, Intel Xeon).", "single points of a molecule or a capped cluster in HSE06-D3(BJ), ωB97M-V, r²SCAN+rVV10, in a triple-zeta basis, in PySCF, 2 runs (25 to 30 atoms): 260 to 359 s each on 16 vCPUs (AMD EPYC, Intel Xeon).", "single points of a molecule or a capped cluster in HSE06-D3(BJ), ωB97M-V, r²SCAN+rVV10, in a triple-zeta basis, in PySCF, 2 runs (2 to 3 atoms): 10 to 12 s each on 8 vCPUs (AMD EPYC)."]}